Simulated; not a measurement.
{"property": "capture of carriers at a defect's level", "host": "α-quartz SiO₂", "formula": "SiO2", "space_group": "P3_221", "defect": "Zr on a site of Si next to an interstitial Na", "symbol": "Zr_Si–Na_i", "level": "(0/-1)", "series": ["Capture at the levels of Zr_Si–Na_i in α-quartz SiO₂", "Capture at the (0/-1) level of Zr_Si in α-quartz SiO₂, alone and with a neighbouring defect", "Capture at the (0/-1) level of Na_i in α-quartz SiO₂, alone and with a neighbouring defect"], "method": "Every value is calculated by DFT, and not measured, in our plane-wave PAW DFT code. Each is under its method's name: the screened hybrid HSE06; DD-r²SCAN, which is r²SCAN with a share of 1/ε∞ = 0.417 of unscreened exact exchange; the middle-range hybrid HISS; or plain r²SCAN, whose gap is too narrow. The cell has 144 sites, on r²SCAN's lattice, with one mean-value k-point and smooth cutoffs centred on 510 eV (HSE06 and HISS) and 540 eV (DD-r²SCAN and r²SCAN). Each charge's start came from a search of many sites, shapes and spins in r²SCAN and HSE06, on an earlier build. HSE06 relaxed those starts. To find two states that a downhill path joins, one charge's structure is then given the other charge and relaxed. Each method relaxed both states at those spins, and followed each along the line through the minima, with closed shells kept unpolarised. Lower electronic states were searched for at both minima's structures, and not at the other points. The points take a looser SCF tolerance than the default, which moved a test's energy by under 0.2 meV. Where the carrier leaves its orbital on the defect, the difference of the two curves is extended as a straight line. Levels have Kumagai and Oba's correction (Phys. Rev. B 89, 195205), and count from that method's own band edges. The ions beyond the cell are added, as a second vibration that a point charge displaces, to the relaxation energies, Huang–Rhys factors, light, barriers and cross-sections. Cross-sections follow Alkauskas, Yan and Van de Walle (Phys. Rev. B 90, 075202), on each method's anharmonic curves. All take HSE06's electron–phonon coupling with the bands within 26 meV of the edge, uncorrected for the cell's charge, and a point charge's Sommerfeld factor at HSE06's harmonic mean mass. That analysis is by our own code. There is no spin–orbit coupling, dispersion term, vibrational entropy or narrowing of the gap by vibrations.", "lab_check": {"result": "This kind missed most of the marks that were set before it was compared with measurements. Only its levels passed. The figures are HSE06's, mostly for Si, Ge and GaN, and no gate oxide or silicon nitride was checked.", "levels": "Passed in HSE06 and DD-r²SCAN, and missed in the other two. 55 of 57 were found, and missed by 0.13 eV on average (10% of the gap), and by up to 0.67. DD-r²SCAN's missed by 0.13, HISS's by 0.18 and r²SCAN's by 0.28. Differences within a host missed by 0.14 eV, which is 90% of their mean size, though those over 0.2 eV had the right sign in 93% of pairs. The only three in oxides (Ga₂O₃ and ZnO) were all about 0.4 eV too shallow (34 to 71% of their depth). HSE06's gaps of GaN and AlN are 8% too narrow, and the other hybrids' 5 to 16% too wide. Oxides' gaps may be further off.", "relaxation_energies": "Missed. 20 were too large by 0.17 eV on average (53% of the measured mean), as an offset and not a factor, and the other hybrids' were larger still. In GaN about 0.07 eV of that comes from how the measured ones are defined. Changes within a host were good to 28%, and those over 0.1 eV had the right sign in 96% of pairs. Ten phonon energies were 37% too low, largely as they leave out the ions beyond the cell.", "light": "Missed. All 16 energies were too low, by 0.45 eV on average (17%; DD-r²SCAN's missed by 12% and HISS's by 11%) and by up to 1.3 in ZnO, though changes over 0.2 eV within a host all had the right sign. Ten widths in GaN were within 11% on average, but their order was unreliable.", "cross_sections": "Missed badly. 30 of 44 got a value. The 16 that release under three times their relaxation energy were off by a median factor of 10, and by up to 10⁵. The other 14 were off by a median factor of about 6,000, and by up to 10¹⁰ or more, nearly all too low, as were all 7 at attractive centres.", "barriers": "Missed. The cross-sections' own had a value for only 11, which missed by 0.02 eV on average, or as much as their size. Of the 16 classical barriers on the curves, 8 were under 0.1 eV, and the rest were 0.12 to 2.3 eV. So a high barrier or a small cross-section here doesn't show that the real capture is slow."}, "known_error": "A random sample, of 69 levels of 25 defects, was repeated in HSE06 in a cell about twice as large, at one k-point. In gaps over 2 eV the levels moved by 0.3% of the gap on average, the relaxation energies by 1.5% of their mean and the barriers by 5% of theirs. In narrower gaps those were 1.3%, 7% and 27%, the last mostly in a few cases. Cross-sections typically moved under twofold, but at worst by over 10⁵ (in Ge). By the later, fuller set of those repeats, about one in nine distances between the minima, and one in seven Huang–Rhys factors, moved by 10% or more. Searching 26 crossings in all coordinates changed their barriers by about 20% of their mean, and lowered 5 by over 0.1 eV. In a small cell, VASP's HSE06 repeated 172 sums of the two relaxation energies to 0.3% of their mean in the wider gaps, and to 0.5% in the narrower. In one more it ended in another electronic state, and was 55% higher. A barrier that rests on an extended curve is rough. Searching 61 defects again, with three times the random moves, found a lower state at 7 of their 183 stable charges (4%).", "definitions": "Q is the mass-weighted distance along the straight line from the higher charge's minimum (x = 0) to the lower's (x = 1). A charge's relaxation energy is its energy at the other's structure above its own minimum. Its phonon energy is from the cell's curvature along Q about that minimum, and its Huang–Rhys factor counts the phonons in its relaxation. A barrier on the curves is the least classical energy at which the two states meet, with the carrier at its band's edge. Tunnelling or a crossing off the line can make a real activation energy far lower, and a repulsive centre's field adds to it. Marcus's is (released − λ)²/4λ, for the mean relaxation energy λ, where the two are within twofold. A capture is inverted if it releases more than the final charge's relaxation energy. Light's energies are vertical ones, between the level and that band's edge. They're given where they lie in the gap and both charges keep the carrier on the defect, and don't show that it glows. A width is at half height, for a Gaussian. It takes one vibration along the line for all those in the cell, and so is narrower than they would give wherever soft and stiff ones both take part. A cross-section is for direct capture by many phonons alone, into one final structure, and is the coefficient over √(3kT/m), with the density-of-states mass. It leaves out capture through excited or hydrogen-like states, other vibrations, Auger capture and light, so a real one can be far larger. The carrier is taken to be in its band, though many oxides trap holes by themselves. A host's atom between the sites, with an empty site beside it, has sometimes just swung aside by about 1 Å, with its bonds whole. A small v is a vacancy.", "notes_with_values_in_HSE06_unless_they_name_another_method": ["Some of these results are doubtful; see the notes after them."], "band_gap_eV": {"HSE06": 7.82, "DD-r²SCAN": 10.58, "HISS": 8.97, "r²SCAN": 6.61}, "level_above_valence_band_eV": {"HSE06": 6.16, "DD-r²SCAN": 8.29, "HISS": 7.12, "r²SCAN": 5.29}, "distance_between_the_minima_u½Å": {"HSE06": 10.56, "DD-r²SCAN": 11.6, "HISS": 11.0, "r²SCAN": 10.31}, "longest_move_of_an_atom_Å": {"HSE06": 1.53, "DD-r²SCAN": 1.65, "HISS": 1.61, "r²SCAN": 1.5}, "part_of_each_relaxation_energy_from_ions_beyond_the_cell_eV": 0.33, "states": [{"charge": 0, "net_spin_μB": 1, "structure_in_HSE06": "One Zr lies 0.56 Å from a 4-fold site of Si, with 4 O at 1.96 to 2.07 Å. One Na lies between the sites, with 6 O at 2.12 to 2.53 Å. Those two atoms are 3.20 Å apart.", "relaxation_energy_eV": {"HSE06": 3.3, "DD-r²SCAN": 3.83, "HISS": 3.68, "r²SCAN": 3.11}, "phonon_energy_meV": {"HSE06": 53, "DD-r²SCAN": 52, "HISS": 54, "r²SCAN": 54}, "Huang_Rhys_factor": {"HSE06": 59.0, "DD-r²SCAN": 70.0, "HISS": 65.0, "r²SCAN": 54.0}}, {"charge": -1, "net_spin_μB": 0, "structure_in_HSE06": "One O lies between the sites, with 1 Si at 1.73 Å and 1 Zr at 1.87 Å. One Zr lies 0.77 Å from a 4-fold site of Si, with 4 O at 1.87 to 2.16 Å. One Na lies between the sites, with 4 O at 2.14 to 2.35 Å. A 2-fold site of O is empty, 1.81 Å from the O, 1.10 Å from the Zr and 3.71 Å from the Na.", "relaxation_is_a_rough_one_from_an_extended_curve_in": "r²SCAN", "relaxation_energy_eV": {"HSE06": 2.66, "DD-r²SCAN": 2.76, "HISS": 2.85, "r²SCAN": 2.54}, "phonon_energy_meV": {"HSE06": 42, "DD-r²SCAN": 40, "HISS": 42, "r²SCAN": 42}, "Huang_Rhys_factor": {"HSE06": 58.0, "DD-r²SCAN": 64.0, "HISS": 63.0, "r²SCAN": 56.0}}], "electron_capture": {"reaction": "Zr_Si–Na_i(0) + e⁻ → Zr_Si–Na_i(-1)", "centre": "neutral", "energy_released_eV": {"HSE06": 1.66, "DD-r²SCAN": 2.29, "HISS": 1.85, "r²SCAN": 1.32}, "barrier_rests_on_an_extended_curve_in": "r²SCAN", "Marcus's_barrier_eV": {"HSE06": 0.15, "DD-r²SCAN": 0.08, "HISS": 0.15, "r²SCAN": 0.2}, "absorbed_light_that_frees_the_carrier_eV": {"HSE06": 4.97, "DD-r²SCAN": 6.12, "HISS": 5.53, "r²SCAN": 4.42}, "direct_multiphonon_cross_section_at_300_K_cm²": {"HSE06": "under 1e-24", "DD-r²SCAN": 8.6e-15, "HISS": "under 1e-24", "r²SCAN": "under 1e-24"}, "in_HSE06": {"coupling_eV_per_u½Å": 0.041, "coupling_taken_at": "Zr_Si–Na_i(-1)", "Sommerfeld_factor_at_300_K": 1.0}}, "hole_capture": {"reaction": "Zr_Si–Na_i(-1) + h⁺ → Zr_Si–Na_i(0)", "centre": "attractive", "energy_released_eV": {"HSE06": 6.16, "DD-r²SCAN": 8.29, "HISS": 7.12, "r²SCAN": 5.29}, "barrier_on_the_curves_eV": {"HSE06": "not found, as too few points count", "DD-r²SCAN": "over 2.5", "HISS": "over 2.5", "r²SCAN": "not found, as too few points count"}, "Marcus's_barrier_eV": {"HSE06": 0.85, "DD-r²SCAN": 1.9, "HISS": 1.14, "r²SCAN": 0.54}, "emitted_light_eV": {"HSE06": 2.86, "DD-r²SCAN": 4.46, "HISS": 3.45, "r²SCAN": 2.18}, "its_width_at_0_K_eV": {"HSE06": 0.54, "DD-r²SCAN": 0.54, "HISS": 0.54, "r²SCAN": 0.53}, "doubts_on_the_cross_section": "An attractive centre often captures much faster through its hydrogen-like states.", "direct_multiphonon_cross_section_at_300_K_cm²": {"DD-r²SCAN": "under 1e-24", "HISS": "under 1e-24"}, "in_HSE06": {"coupling_eV_per_u½Å": 0.0052, "coupling_taken_at": "Zr_Si–Na_i(-1)", "Sommerfeld_factor_at_300_K": 63.0}}, "agreement_between_methods": {"the_level_lies": {"in the gap's upper half": "HSE06, DD-r²SCAN, HISS and r²SCAN"}, "the_lower_barrier_on_the_curves_is": {"the electron's": "DD-r²SCAN and HISS"}, "the_electron's_capture_is": {"not inverted": "HSE06, DD-r²SCAN, HISS and r²SCAN"}, "the_hole's_capture_is": {"inverted": "HSE06, DD-r²SCAN, HISS and r²SCAN"}, "range_of_λ_among_the_hybrids_as_percent_of_its_mean": 10}, "atoms_in_HSE06": {"orbital_that_takes_the_carrier": "By Löwdin's projections at x = 0.5 and one k-point, which can make like atoms differ, it has 34% on Si1 (mostly p), 32% on Zr1 (mostly d), 11% on O1 (mostly p) and 6% on O7 (mostly p), and 2% on the half of the atoms that is furthest from the defect.", "bonds_and_near_distances_that_change_most_Å_from_0_to_-1": ["Si1–O1 1.588 → 3.005", "O1–Si2 3.145 → 1.729", "O5–Na1 2.511 → 2.804", "O6–Na1 2.529 → 2.813", "Si2–O12 1.617 → 1.731", "Zr1–O4 2.067 → 2.163"], "columns": "atom | place at x = 0, in Å from the defect's middle | move to x = 1, in Å | moments at x = 0 and 1, in μB | Bader charges likewise", "nearest_atoms": ["Zr1 | -1.52 -0.04 -0.49 | -0.16 -0.25 0.11 | 0.72 0.00 | 2.21 2.54", "Na1 | 1.52 0.04 0.49 | -0.11 0.04 -0.40 | 0.01 0.00 | 0.88 0.88", "O1 | -2.62 -1.56 -1.09 | -0.48 0.27 1.42 | 0.02 0.00 | -1.55 -1.41", "O2 | -2.38 1.57 0.23 | 0.16 -0.02 -0.12 | 0.02 0.00 | -1.55 -1.54", "O3 | -0.28 -1.02 0.83 | -0.01 0.13 0.11 | 0.04 0.00 | -1.59 -1.55", "O4 | 0.26 0.71 -1.23 | -0.31 -0.12 -0.26 | 0.04 0.00 | -1.59 -1.61", "O5 | 1.84 1.73 2.32 | 0.00 -0.04 0.03 | 0.00 0.00 | -1.68 -1.68", "O6 | 1.83 -1.95 2.01 | -0.01 0.05 0.04 | 0.00 0.00 | -1.69 -1.69", "Si1 | -2.18 -2.55 -2.25 | 0.23 0.31 -0.02 | 0.02 0.00 | 3.33 2.00", "O7 | -0.60 -2.50 -2.63 | 0.07 -0.23 -0.36 | 0.01 0.00 | -1.68 -1.68", "O8 | -2.98 -1.93 2.07 | -0.19 -0.05 0.51 | 0.01 0.00 | -1.68 -1.67", "O9 | -4.93 -0.74 0.80 | -0.37 0.07 0.24 | 0.00 0.00 | -1.68 -1.67", "O10 | -2.98 -2.18 -3.60 | 0.04 0.27 0.05 | 0.00 0.00 | -1.68 -1.69", "Si2 | -4.44 -2.15 1.41 | 0.13 0.16 -0.05 | 0.00 0.00 | 3.35 3.36", "O11 | -2.56 -4.01 -1.66 | 0.01 0.38 0.04 | 0.00 0.00 | -1.67 -1.68", "O12 | -5.44 -2.63 2.58 | -0.02 -0.02 -0.12 | 0.00 0.00 | -1.68 -1.66"]}, "curves_in_HSE06": {"columns": "x | Q in u½Å | the cell's energy in eV above its own minimum, of Zr_Si–Na_i(0) | of Zr_Si–Na_i(-1). Brackets mark a point that the curve leaves out, as one charge's electrons are changing their state there or before it, and a dash one that wasn't obtained.", "points": ["-0.22 | -2.36 | 2.625 | 5.002", "-0.17 | -1.80 | 1.425 | 3.806", "-0.12 | -1.24 | 0.623 | 3.000", "-0.07 | -0.76 | 0.218 | 2.584", "0.00 | 0.00 | 0.000 | 2.327", "0.10 | 1.06 | 0.301 | 2.507", "0.20 | 2.11 | 0.942 | 2.901", "0.30 | 3.17 | 1.536 | 3.104", "0.40 | 4.23 | 1.894 | 2.933", "0.50 | 5.28 | 2.105 | 2.470", "0.60 | 6.34 | 2.259 | 1.870", "0.70 | 7.39 | 2.376 | 1.238", "0.80 | 8.45 | 2.478 | 0.647", "0.90 | 9.51 | 2.632 | 0.190", "1.00 | 10.56 | 2.969 | 0.000", "1.09 | 11.51 | 3.576 | 0.203", "1.15 | 12.16 | 4.244 | 0.629", "1.22 | 12.86 | 5.267 | 1.430", "1.28 | 13.54 | (6.590) | 2.631"]}, "host_crystal": {"primitive_cell_Å": ["4.9192 0.0000 0.0000", "-2.4596 4.2602 0.0000", "0.0000 0.0000 5.4160"], "supercell_matrix": [[-2, 1, 0], [-2, -3, 0], [2, 1, 2]], "nearest_image_Å": 13, "means_over_directions_in_r²SCAN": {"optical_permittivity": 2.4, "static_permittivity": 4.5, "mean_longitudinal_optical_phonon_meV": 124}, "masses_of_one_band_and_valley_in_HSE06": {"electron": {"density_of_states": 0.49, "harmonic_mean": 0.49}, "hole": {"density_of_states": 4.2, "harmonic_mean": 3.0}}}, "notes_on_the_results": {"notes_with_values_in_HSE06_unless_they_name_another_method": ["Zr_Si–Na_i(0) is never the lowest charge (a negative U), by at least 0.16 eV: +1 and -1 are equal at 6.32 eV from the valence band's edge.", "At the other charge's structure Zr_Si–Na_i(-1) has a lower electronic state than the one whose values are given: by 0.23 eV in HSE06 (net spin 0 μB), 0.25 eV in DD-r²SCAN (net spin 0 μB) and 0.25 eV in HISS (net spin 0 μB).", "When the lowest Zr_Si–Na_i(0) was given an electron, it relaxed to a state 0.14 eV above the lowest Zr_Si–Na_i(-1).", "In HSE06, DD-r²SCAN, HISS and r²SCAN a curve has a hump between the minima, so the straight line is a poor path, and its barriers, phonon energies and cross-sections may be far off.", "In HISS the bound on the hole's barrier holds only on this straight line. Two parabolas with the mean relaxation energy would cross at under half that height, so a bent path may be far lower.", "A level that involves a strongly relaxed state can depend on the cell. "]}, "run_times": ["HSE06 relaxation and search for lower electronic states in our DFT code, 4 runs (145 atoms): 24 to 41 s each on one H100.", "HSE06 in our DFT code: both charges' relaxations, the points of both curves, and the searches for lower electronic states (145 atoms): 196 s on one H100.", "HSE06 relaxation of the perfect supercell, and band edges in the primitive cell, in our DFT code (144 atoms): 15 s on one H200.", "HSE06 electron–phonon couplings with the band edges in our DFT code (145 atoms): 55 s on one H100.", "DD-r²SCAN in our DFT code: both charges' relaxations, the points of both curves, and the searches for lower electronic states (145 atoms): 298 s on one H100.", "DD-r²SCAN relaxation of the perfect supercell, and band edges in the primitive cell, in our DFT code (144 atoms): 14 s on one H200.", "HISS in our DFT code: both charges' relaxations, the points of both curves, and the searches for lower electronic states (145 atoms): 281 s on one H100.", "HISS relaxation of the perfect supercell, and band edges in the primitive cell, in our DFT code (144 atoms): 24 s on one H200.", "r²SCAN in our DFT code: both charges' relaxations, the points of both curves, and the searches for lower electronic states (145 atoms): 927 s on 32 vCPUs (AMD EPYC 9755).", "r²SCAN relaxation of the perfect supercell, and band edges in the primitive cell, in our DFT code (144 atoms): 10 s on 32 vCPUs (AMD EPYC)."]}